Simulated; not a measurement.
{"material": "TaB on α-Ga₂O₃(11-20)", "family": "contacts to zinc oxide and gallium oxide", "design": {"semiconductor": "alpha-Ga2O3", "face": "(11-20)", "contact": "TaB"}, "name": "TaB on α-Ga₂O₃(11-20)", "semiconductor": "alpha-Ga2O3", "semiconductor_face": "(11-20)", "contact": "TaB", "contact_structure": "relaxed from COD 2310099", "contact_space_group": "Cmcm", "spin": "none, so any magnetic order is left out", "terminating_element": null, "segregated_element": null, "method": "Periodic cells of alternating semiconductor and contact, each with two interfaces and its own orientation of the contact, which takes the strain. The learned potential PET-MAD chose each cell's endings and arrangement. Our DFT code then relaxed all but the semiconductor's middle in r²SCAN (PAW, 480 eV). A barrier joins r²SCAN's Fermi level to the bulk's HSE06 band edges through the electrostatic potential in that middle, with spin–orbit coupling in the valence edge. It and the interface energy are means of the cell's two interfaces. The interface energy is against the bulk semiconductor and the strained contact, whose strain energy is the learned potential's, at the chemical potentials given, which are in the middle of any range that is left free, and against the pure element for any added atoms. That with no reservoir has each cell at the potentials that favour it least, of those that the two crystals allow. A relaxation has settled once its forces are under 0.12 eV/Å and the next step promises under 0.03 eV, or once they are under 0.35 eV/Å and two steps have gained under 0.03 eV.", "check_against_measurements": {"summary": "This method failed its comparison with measurements on such contacts. Against published electron barriers of 28 contacts on ZnO and β-Ga₂O₃, it was 0.57 eV off (root mean square), and 0.28 eV too low on average. The difference between two contacts was 0.75 eV off, which is worse than the 0.25 eV of predicting none, as it makes barriers vary with the metal far more than measured ones do. Compounds and interface energies are unchecked. That comparison came before the search was made to favour stoichiometric faces, and a rerun of most of its cases was still worse than predicting none. The calculated gaps of ZnO and β-Ga₂O₃ are only 2.50 and 4.19 eV, against a measured 3.35 (as quoted in Allen's thesis, University of Canterbury, 2008) and 4.88 (as quoted by Mock et al., Physical Review B 96, 245205, 2017), so hole barriers are probably too low. So these values are this method's, and aren't known to be a real contact's.", "properties": {}}, "notes": ["with one cell, the barrier is that of the arrangement found, and another search could give a different one", "every interface is clean and at 0 K; the search lets the outer 3 to 4 Å of each crystal mix, which for a reactive metal can take up most or all of the contact, as that may be only 11 Å thick", "the search is short and can miss the lowest arrangement, and the barriers have no image lowering or band bending", "the k-mesh is shifted to leave out the zone's centre, so states at a band's very edge aren't sampled; a negative barrier means that the Fermi level lies in the band, and its size is rough", "VASP supplied the band edges' small steps from the k-mesh to the true extrema, and the spin–orbit shift", "in choosing the cells, any more or less O than a stoichiometric face has was priced at whichever end of the semiconductor's range of chemical potentials favours it least"], "caution": "Some of these results are doubtful; see the notes after them.", "electron_barrier_eV": 0.15, "hole_barrier_eV": 4.47, "hse06_band_gap_eV": 4.62, "interface_energy_J_per_m2": 0.6, "interface_energy_with_no_reservoir_J_per_m2": 2.94, "values_are": "means over the cells", "cells_without_a_result": 0, "barrier_standard_error_eV": 0.27, "barrier_standard_error_is": "from the 0.27 eV by which such a contact's cells usually scatter", "chemical_potentials_against_the_elements_eV": {"Ga": -2.59, "O": -1.72, "Ta": -0.88, "B": -0.88}, "cells": [{"contact_face": "(111)", "contact_strains_percent": [1.7, -6.9], "area_angstrom2": 38.7, "formula": "B21Ga32O53Ta24", "electron_barrier_eV": 0.15, "hole_barrier_eV": 4.47, "interface_energy_J_per_m2": 0.6, "k_mesh": [6, 4, 1], "largest_force_eV_per_angstrom": 0.064, "relaxation_settled": true, "thickest_mixed_layer_angstrom": 0.0, "contact_atoms": 45, "contact_atoms_over_3.6_angstrom_from_the_semiconductors": 29, "structure_from_the_learned_potential": {"lattice_angstrom": [[5.325, 0.0, 0.0], [0.659, 7.264, 0.0], [0.094, 2.641, 34.57]], "species": ["B", "B", "Ta", "Ta", "Ta", "Ta", "B", "B", "B", "Ta", "Ta", "Ta", "Ta", "B", "O", "O", "O", "O", "O", "Ga", "Ga", "Ga", "Ga", "O", "O", "O", "O", "O", "O", "Ga", "Ga", "Ga", "Ga", "O", "O", "O", "O", "O", "O", "Ga", "Ga", "Ga", "Ga", "O", "O", "O", "O", "O", "O", "Ga", "Ga", "Ga", "Ga", "O", "O", "O", "O", "O", "O", "Ga", "Ga", "Ga", "Ga", "O", "O", "O", "O", "O", "O", "Ga", "Ga", "Ga", "Ga", "O", "O", "O", "O", "O", "O", "Ga", "Ga", "Ga", "Ga", "O", "O", "O", "O", "O", "O", "Ga", "Ga", "Ga", "Ga", "O", "O", "O", "O", "O", "O", "B", "Ta", "Ta", "Ta", "Ta", "B", "B", "B", "B", "Ta", "Ta", "Ta", "Ta", "B", "B", "B", "B", "Ta", "Ta", "Ta", "Ta", "B", "B", "B", "B", "Ta", "Ta", "Ta", "Ta", "B", "B"], "cartesian_positions_angstrom": [[2.403, 0.096, -14.271], [5.352, 3.724, -14.275], [1.808, 2.358, -14.105], [4.8, 5.96, -14.047], [4.377, 1.597, -13.685], [2.026, 5.248, -13.658], [3.732, 3.795, -13.5], [0.85, 0.232, -13.46], [0.821, 1.565, -12.144], [5.41, 3.768, -11.868], [2.602, 0.197, -11.851], [5.937, 6.764, -11.41], [2.759, 3.026, -11.363], [4.588, 1.586, -11.372], [3.958, 4.37, -10.492], [2.335, 6.592, -10.32], [1.2, 3.888, -10.008], [2.632, 1.765, -9.675], [5.232, 6.456, -9.437], [4.185, 1.067, -8.887], [4.57, 4.722, -8.798], [1.303, 2.569, -8.639], [1.709, 6.32, -8.574], [4.757, 2.923, -8.103], [0.788, 0.788, -7.934], [3.15, 5.433, -7.779], [0.531, 5.361, -7.276], [3.512, 0.697, -7.089], [2.138, 2.942, -7.001], [4.034, 2.557, -6.276], [4.376, 6.211, -6.258], [1.994, 4.667, -6.188], [1.649, 1.055, -6.194], [3.897, 4.339, -5.527], [2.451, 6.535, -5.516], [5.485, 1.822, -5.291], [2.83, 1.809, -4.761], [1.208, 4.339, -4.506], [5.123, 6.558, -4.546], [1.357, 2.582, -3.738], [4.298, 1.05, -3.738], [4.627, 4.682, -3.738], [1.687, 6.214, -3.738], [0.873, 0.713, -2.982], [4.781, 2.919, -2.982], [3.157, 5.448, -2.76], [5.819, 5.448, -2.225], [3.536, 0.713, -2.003], [2.119, 2.919, -2.003], [4.349, 6.214, -1.246], [1.965, 4.682, -1.246], [1.635, 1.05, -1.246], [4.019, 2.582, -1.246], [3.865, 4.345, -0.489], [2.449, 6.551, -0.489], [5.49, 1.816, -0.267], [2.827, 1.816, 0.267], [1.203, 4.345, 0.489], [5.111, 6.551, 0.489], [1.357, 2.582, 1.246], [4.298, 1.05, 1.246], [4.627, 4.682, 1.246], [1.687, 6.214, 1.246], [0.873, 0.713, 2.003], [4.781, 2.919, 2.003], [3.157, 5.448, 2.225], [0.494, 5.448, 2.76], [3.536, 0.713, 2.982], [2.119, 2.919, 2.982], [4.349, 6.214, 3.738], [1.965, 4.682, 3.738], [1.635, 1.05, 3.738], [4.019, 2.582, 3.738], [3.869, 4.341, 4.507], [2.455, 6.554, 4.531], [5.491, 1.812, 4.748], [2.823, 1.82, 5.279], [1.232, 4.341, 5.508], [5.106, 6.537, 5.5], [4.305, 1.052, 6.198], [4.65, 4.672, 6.201], [1.702, 6.202, 6.246], [1.376, 2.572, 6.267], [4.799, 2.938, 6.997], [0.85, 0.696, 7.048], [3.184, 5.402, 7.278], [0.505, 5.445, 7.75], [3.486, 0.762, 7.947], [2.12, 2.916, 8.056], [4.359, 6.272, 8.603], [3.979, 2.554, 8.654], [1.51, 1.04, 8.809], [1.928, 4.714, 8.807], [2.508, 6.509, 9.548], [5.378, 1.894, 9.683], [3.693, 4.17, 9.738], [5.045, 6.599, 10.302], [0.951, 4.361, 10.355], [2.456, 1.488, 10.502], [3.814, 4.241, 11.19], [0.508, 2.783, 11.47], [3.418, 6.733, 11.507], [0.708, 5.796, 11.894], [3.13, 2.213, 12.18], [2.568, 4.531, 12.295], [4.842, 0.842, 12.444], [2.522, 5.783, 13.554], [4.887, 2.145, 13.669], [4.329, 4.396, 13.747], [1.293, 0.727, 13.83], [1.535, 3.629, 14.239], [4.502, 7.251, 14.281], [0.951, 5.873, 14.421], [3.3, 2.261, 14.516], [3.3, 3.555, 15.829], [0.958, 7.171, 15.835], [5.063, 2.155, 16.04], [2.718, 5.783, 16.012], [5.282, 5.05, 16.472], [2.29, 1.418, 16.501], [1.72, 3.667, 16.676], [4.053, 0.032, 16.687], [1.722, 4.956, 18.049], [4.057, 1.322, 18.074], [3.483, 3.565, 18.247], [1.148, 7.201, 18.266], [3.703, 6.462, 18.697], [0.72, 2.833, 18.706], [5.468, 5.077, 18.881], [2.48, 1.444, 18.913]]}, "structure_relaxed_in_r2scan": {"lattice_angstrom": [[5.325, 0.0, 0.0], [0.659, 7.264, 0.0], [0.23, 2.69, 34.588]], "species": ["B", "B", "Ta", "Ta", "Ta", "Ta", "B", "B", "B", "Ta", "Ta", "Ta", "Ta", "B", "O", "O", "O", "O", "O", "Ga", "Ga", "Ga", "Ga", "O", "O", "O", "O", "O", "O", "Ga", "Ga", "Ga", "Ga", "O", "O", "O", "O", "O", "O", "Ga", "Ga", "Ga", "Ga", "O", "O", "O", "O", "O", "O", "Ga", "Ga", "Ga", "Ga", "O", "O", "O", "O", "O", "O", "Ga", "Ga", "Ga", "Ga", "O", "O", "O", "O", "O", "O", "Ga", "Ga", "Ga", "Ga", "O", "O", "O", "O", "O", "O", "Ga", "Ga", "Ga", "Ga", "O", "O", "O", "O", "O", "O", "Ga", "Ga", "Ga", "Ga", "O", "O", "O", "O", "O", "O", "B", "Ta", "Ta", "Ta", "Ta", "B", "B", "B", "B", "Ta", "Ta", "Ta", "Ta", "B", "B", "B", "B", "Ta", "Ta", "Ta", "Ta", "B", "B", "B", "B", "Ta", "Ta", "Ta", "Ta", "B", "B"], "cartesian_positions_angstrom": [[2.346, 0.052, -14.286], [5.292, 3.683, -14.267], [1.759, 2.313, -14.124], [4.746, 5.919, -14.051], [4.32, 1.552, -13.664], [1.965, 5.194, -13.647], [3.675, 3.758, -13.49], [0.8, 0.191, -13.49], [0.786, 1.53, -12.134], [5.354, 3.716, -11.85], [2.574, 0.095, -11.887], [5.936, 6.737, -11.425], [2.673, 2.994, -11.357], [4.541, 1.537, -11.328], [3.9, 4.32, -10.496], [2.334, 6.585, -10.276], [1.118, 3.896, -9.985], [2.598, 1.852, -9.615], [5.241, 6.412, -9.399], [4.164, 1.058, -8.982], [4.542, 4.716, -8.819], [1.261, 2.584, -8.588], [1.696, 6.331, -8.554], [4.754, 2.96, -8.054], [0.802, 0.789, -7.882], [3.155, 5.44, -7.74], [0.552, 5.384, -7.207], [3.524, 0.712, -7.067], [2.128, 2.944, -6.947], [4.042, 2.552, -6.293], [4.401, 6.222, -6.27], [2.012, 4.677, -6.176], [1.664, 1.051, -6.19], [3.9, 4.33, -5.49], [2.475, 6.543, -5.467], [5.486, 1.82, -5.254], [2.829, 1.807, -4.721], [1.217, 4.346, -4.47], [5.124, 6.553, -4.514], [1.357, 2.582, -3.738], [4.298, 1.05, -3.738], [4.627, 4.682, -3.738], [1.687, 6.214, -3.738], [0.873, 0.713, -2.982], [4.781, 2.919, -2.982], [3.157, 5.448, -2.76], [5.819, 5.448, -2.225], [3.536, 0.713, -2.003], [2.119, 2.919, -2.003], [4.349, 6.214, -1.246], [1.965, 4.682, -1.246], [1.635, 1.05, -1.246], [4.019, 2.582, -1.246], [3.865, 4.345, -0.489], [2.449, 6.551, -0.489], [5.49, 1.816, -0.267], [2.827, 1.816, 0.267], [1.203, 4.345, 0.489], [5.111, 6.551, 0.489], [1.357, 2.582, 1.246], [4.298, 1.05, 1.246], [4.627, 4.682, 1.246], [1.687, 6.214, 1.246], [0.873, 0.713, 2.003], [4.781, 2.919, 2.003], [3.157, 5.448, 2.225], [0.494, 5.448, 2.76], [3.536, 0.713, 2.982], [2.119, 2.919, 2.982], [4.349, 6.214, 3.738], [1.965, 4.682, 3.738], [1.635, 1.05, 3.738], [4.019, 2.582, 3.738], [3.866, 4.345, 4.486], [2.448, 6.549, 4.507], [5.485, 1.811, 4.717], [2.815, 1.817, 5.254], [1.216, 4.34, 5.482], [5.106, 6.541, 5.47], [4.293, 1.043, 6.209], [4.633, 4.681, 6.209], [1.697, 6.198, 6.248], [1.361, 2.577, 6.262], [4.774, 2.932, 6.961], [0.842, 0.705, 7.0], [3.166, 5.411, 7.235], [0.48, 5.452, 7.734], [3.48, 0.744, 7.934], [2.097, 2.918, 8.026], [4.319, 6.245, 8.641], [3.949, 2.552, 8.641], [1.473, 1.048, 8.788], [1.886, 4.718, 8.826], [2.479, 6.533, 9.497], [5.351, 1.9, 9.625], [3.679, 4.212, 9.653], [4.98, 6.546, 10.356], [0.912, 4.358, 10.357], [2.377, 1.512, 10.506], [3.768, 4.119, 11.097], [0.564, 2.724, 11.46], [3.356, 6.872, 11.49], [0.736, 5.78, 11.934], [3.194, 2.253, 12.227], [2.622, 4.538, 12.275], [4.874, 0.821, 12.429], [2.578, 5.806, 13.562], [4.948, 2.154, 13.683], [4.389, 4.421, 13.749], [1.344, 0.74, 13.858], [1.602, 3.655, 14.253], [4.561, 7.271, 14.295], [1.01, 5.881, 14.43], [3.361, 2.276, 14.538], [3.358, 3.563, 15.839], [1.016, 7.174, 15.861], [5.126, 2.158, 16.063], [2.787, 5.799, 16.017], [5.344, 5.053, 16.485], [2.36, 1.429, 16.514], [1.786, 3.677, 16.696], [4.12, 0.032, 16.705], [1.785, 4.958, 18.062], [4.127, 1.331, 18.092], [3.56, 3.574, 18.257], [1.221, 7.207, 18.283], [3.782, 6.463, 18.714], [0.79, 2.829, 18.728], [5.544, 5.077, 18.904], [2.56, 1.445, 18.93]]}}], "notes_on_the_results": {"notes": ["in cell 1 the two interfaces together hold much more O than the semiconductor's formula gives, as the search could add and remove atoms; a real contact with less O to draw on could have another barrier", "at electron barriers under 0.27 eV the Fermi level is inside r²SCAN's own conduction band, whose electrons may hold the barrier up", "the search could add or remove atoms at the chemical potentials given, as if from a reservoir, and the interface energy includes what that gained; had the two crystals been their only source, with pure elements left over, the same cells would give 2.94 J/m², or less if those elements reacted in turn"]}, "run_times": ["structure search with the learned potential PET-MAD (130 atoms): 711 s on 16 vCPUs (AMD EPYC).", "r²SCAN relaxation in our DFT code (130 atoms): 217 s on 16 vCPUs (AMD EPYC).", "r²SCAN single point in our DFT code (130 atoms): 403 s on 16 vCPUs (AMD EPYC)."]}